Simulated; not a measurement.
{"formula": "Lu2SnAt2", "space_group": "R-3m", "property": "Mössbauer parameters", "of": {"nucleus": "119Sn"}, "method": {"name": "r²SCAN+rVV10", "program": "dft", "known_error": "In our tests its isomer shifts missed 27 measured ones by 0.12 mm/s on average, and its splittings were typically a quarter off, and too large for tin(II)."}, "notes": ["The parameters are for atoms at rest. Velocities are for the γ ray of 23.87 keV. The splitting has the sign of eQVzz, for the excited level's tabulated quadrupole moment Q of −132 mb (Stone, IAEA, INDC(NDS)-0833, 2021).", "The isomer shift is against CaSnO₃ or SnO₂, from the density at the nucleus by a straight line that is fitted to the measured shifts of 27 sites. How well it ranks similar crystals hasn't been tested.", "Spin–orbit coupling is left out, which can move the gradients at and beside Lu, Sn and At. In our tests it moved some heavy elements' by next to nothing, and Bi's in Bi₂Se₃ by over half.", "The remaining notes are on the crystal's structure and ground state.", "Nearly all the compounds of At from which the hull is built are copies of like elements' compounds, so a missing competing phase is likelier than usual.", "Spin–orbit coupling, left out unless a result names it, is strong in At. In our r²SCAN tests it raised four astatides' formation energies by 0.2 eV per At atom, lowered KAtF₄'s by as much, and narrowed the astatides' gaps by up to 0.9 eV.", "With spin–orbit coupling a gap in r²SCAN+rVV10 is usually too narrow, so it needn't be nearer the real one than the gap without."], "caution": "The crystal's structure or ground state is in some doubt; see the notes after the results.", "structure": {"cell": {"a": 4.329, "c": 32.14}, "sites": [["Lu", "6c", 0, 0, 0.3832], ["Sn", "3a", 0, 0, 0], ["At", "6c", 0, 0, 0.2208]], "relaxed_in": "r²SCAN+rVV10", "starting_structure": "a guess, made by putting other elements into a structure that a learned potential had relaxed, and scaling its cell"}, "values": {"sites": {"Sn": {"isomer_shift_mm_per_s": 1.79, "quadrupole_splitting_mm_per_s": -0.03, "Vzz_1e21_V_per_m2": 0.37, "asymmetry": 0, "Vzz_axis": "along c"}}}, "ground_state": {"method": "r²SCAN+rVV10", "program": "dft", "energy_above_hull_meV_per_atom": 16, "magnetic_order": "none"}, "notes_on_the_results": {"notes": ["By Löwdin's projections, Sn's valence shell holds 1.33 s and 3.49 p electrons, of which the p orbital along the axis of Vzz holds 1.19 electrons, and the two across it 1.15 each on average. These counts move charge from anions to cations, so they compare only between sites with like neighbours, and to about 0.03 electron. In our tests an imbalance of under 0.2 electron followed the gradient poorly. In a few test crystals an s electron was worth about +3.6 mm/s of shift, and a p electron −0.4.", "The remaining notes are on the crystal's structure and ground state.", "In r²SCAN+rVV10, a gap as narrow as this crystal's is often half the real one, or less.", "Spin–orbit coupling takes the ground state's density of states at the Fermi level from 0.00 to 0.08 per eV per atom."]}, "run_times": {"this_property": ["r²SCAN+rVV10 single point with electric field gradients (5 atoms, 338 k-points): 32 s on 4 vCPUs (Intel Xeon).", "r²SCAN+rVV10 single point (5 atoms, 338 k-points): 40 s on 4 vCPUs (Intel Xeon).", "Together these used 4.8 vCPU-minutes."]}}